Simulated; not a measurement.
{"formula": "NbGe2", "space_group": "P6_222", "property": "electric field gradients and quadrupole couplings", "method": {"name": "r²SCAN", "program": "dft", "known_error": "In our tests on 74 crystals, 83 quadrupole couplings of various elements lay typically 10% from the measured ones, and within 25% four times in five, though small ones can be far off."}, "notes": ["The gradients are for atoms at rest. Vzz is the tensor's principal value of largest size. A coupling is the size of eQVzz/h, for the isotope's tabulated quadrupole moment Q (Stone, IAEA, INDC(NDS)-0833, 2021)."], "caution": "Some of these results are doubtful; see the notes after them.", "values": {"sites": {"Nb": {"Vzz_1e21_V_per_m2": 1.77, "asymmetry": 0.26, "Vzz_axis": "at right angles to c (towards a neighbouring Ge)", "isotope": "93Nb", "quadrupole_coupling_size_MHz": 13.7, "highest_NQR_line_MHz": 2.27}, "Ge": {"Vzz_1e21_V_per_m2": -8.83, "asymmetry": 0.66, "isotope": "73Ge", "quadrupole_coupling_size_MHz": 41.8, "highest_NQR_line_MHz": 6.72}}}, "structure": {"cell": {"a": 4.981, "c": 6.773}, "sites": [["Nb", "3c", 0.5, 0, 0], ["Ge", "6i", 0.1633, 0.3266, 0]], "relaxed_in": "r²SCAN", "starting_structure": "a calculated one from the Materials Project"}, "ground_state": {"method": "r²SCAN", "program": "dft", "energy_above_hull_meV_per_atom": 0, "magnetic_order": "none"}, "notes_on_the_results": {"notes": ["By Löwdin's projections, Nb's d orbitals hold 4.48 electrons, and dxy + dx²−y² − (dxz + dyz)/2 − dz² is +0.07, with z along the axis of Vzz. These counts move charge from anions to cations, so they compare only between sites with like neighbours, and to about 0.03 electron. A positive imbalance makes Vzz more positive, but uneven p orbitals, which aren't counted, often outweigh it.", "At Ge, a coarser mesh of k-points may change the gradient by up to a quarter, or by 0.04 × 10²¹ V/m² where it is small."]}, "run_times": {"this_property": ["r²SCAN single point with electric field gradients (9 atoms, 3,468 k-points): 19 s on 16 vCPUs (Intel Xeon).", "r²SCAN single point with electric field gradients (9 atoms, 1,690 k-points): 37 s on 4 vCPUs (Intel Xeon).", "r²SCAN single point (9 atoms, 800 k-points): 29 s on 4 vCPUs (Intel Xeon).", "Together these used 9.5 vCPU-minutes."]}}